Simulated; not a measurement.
{"formula": "C15H7BBr4F2N2", "space_group": "C2/c", "property": "orbital make-up of the electronic states", "method": {"name": "r²SCAN+rVV10, with Löwdin's projections of the states", "program": "our DFT code", "known_error": "In our tests on 61 crystals, our DFT code and VASP agreed within 0.05 eV on a centre and 1 point on a share nine times in ten, but another choice of orbitals often changes a share by 10 to 60% of itself, and typically moves a centre by 0.1 eV, or by 0.3 for an early metal's d and 0.7 for a metal's p."}, "notes": ["Our DFT code projects the states on free atoms' orbitals, made orthogonal by Löwdin's method, and our own script averages over energy, so counts and shares are approximate.", "A shell's centre is the mean energy of the middle 80% of its filled states, over all its element's atoms, and its marks are the means around their 10% and 90% points. Its count includes its share of the bonds, so a formally empty shell has one too.", "Energies are from the valence-band top, and states are counted down to −12 eV. A shell may have gaps between its marks, so its centre is a mean and needn't be a level. Weight in a distant band can pull a mark far out, and the centre too.", "The shares of the highest filled and the lowest empty state are means over any states that are degenerate with them. Those within 0.3 eV can differ, since a flatter band nearby can outweigh that state.", "The rest of the states lies in shells that aren't named, such as most elements' outer s, or in no orbital, as between the atoms.", "These states are calculated without spin–orbit coupling, which would split Br 4p."], "caution": "Some of these results are doubtful; see the notes after them.", "values": {"filled_shells": {"C 2p": {"electrons_per_atom": 2.7, "centre_eV": -5.01, "lower_mark_eV": -9.6, "upper_mark_eV": -1.0}, "H 1s": {"electrons_per_atom": 0.7, "centre_eV": -6.11, "lower_mark_eV": -10.2, "upper_mark_eV": -3.1}, "B 2p": {"electrons_per_atom": 1.1, "centre_eV": -7.13, "lower_mark_eV": -9.9, "upper_mark_eV": -5.1}, "N 2p": {"electrons_per_atom": 3.5, "centre_eV": -5.98, "lower_mark_eV": -10.2, "upper_mark_eV": -1.4}, "Br 4p": {"electrons_per_atom": 5.0, "centre_eV": -3.04, "lower_mark_eV": -6.3, "upper_mark_eV": -1.4}, "F 2p": {"electrons_per_atom": 5.5, "centre_eV": -4.9, "lower_mark_eV": -7.5, "upper_mark_eV": -3.2}}, "shares_within_0.3_eV_of_the_valence_band_top_percent": {"C 2p": 72, "Br 4p": 26, "N 2p": 1, "the rest": 1}, "shares_within_0.3_eV_of_the_conduction_band_bottom_percent": {"C 2p": 83, "N 2p": 7, "Br 4p": 5, "F 2p": 1, "B 2p": 1, "the rest": 3}, "shares_of_the_highest_filled_state_percent": {"C 2p": 69, "Br 4p": 29, "N 2p": 1, "the rest": 1}, "shares_of_the_lowest_empty_state_percent": {"C 2p": 85, "N 2p": 7, "Br 4p": 4, "F 2p": 1, "B 2p": 1, "the rest": 3}}, "structure": {"cell": {"a": 18.638, "b": 11.18, "c": 7.875, "beta": 100.54}, "sites": [["C", "4e", 0, 0.0476, 0.25], ["C", "4e", 0, 0.6663, 0.25], ["C", "4e", 0, 0.797, 0.25], ["C", "8f", 0.0552, 0.015, 0.6918], ["C", "8f", 0.0555, 0.139, 0.6911], ["C", "8f", 0.0655, 0.3973, 0.8017], ["C", "8f", 0.1353, 0.3567, 0.8801], ["C", "8f", 0.1358, 0.4432, 0.3541], ["C", "8f", 0.1791, 0.4572, 0.9129], ["H", "4e", 0, 0.1442, 0.25], ["H", "8f", 0.0974, 0.0334, 0.1421], ["H", "8f", 0.0967, 0.1871, 0.6379], ["H", "8f", 0.1509, 0.2657, 0.9131], ["B", "4e", 0, 0.3949, 0.25], ["N", "8f", 0.0674, 0.4788, 0.2896], ["Br", "8f", 0.1655, 0.2851, 0.3571], ["Br", "8f", 0.2236, 0.036, 0.9751], ["F", "8f", 0.0032, 0.3242, 0.1074]], "relaxed_in": "r²SCAN+rVV10", "starting_structure": "a measured one from the Crystallography Open Database"}, "ground_state": {"method": "r²SCAN+rVV10", "program": "our DFT code", "energy_above_hull_meV_per_atom": 290, "magnetic_order": "none"}, "notes_on_the_results": {"notes": ["What a shell has below the lowest energy that is counted, as in the 2s bands of N, O and F, is left out, so its count can be short. That limit may run through a band here, so the marks and centres of H 1s and N 2p may depend on it.", "The remaining notes are on the crystal's structure and ground state.", "Its volume ends 6% smaller than in the measured structure from which it began. The calculation leaves out thermal and zero-point expansion.", "In our tests on crystals of molecules, so narrow a gap in r²SCAN+rVV10 was typically 25 to 40% narrower than HSE06's, which may itself be too narrow."]}, "run_times": {"this_property": ["Our DFT code, r²SCAN+rVV10 single point with density of states (62 atoms, 36 k-points, 252-point k-mesh for the density of states): 80 s on 16 vCPUs (AMD EPYC)."]}}